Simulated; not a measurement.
{"formula": "CsCeS2", "space_group": "R-3m", "property": "a calculation that gave no result", "of": {"calculation": "the phonons' Boltzmann equation", "settings": {"functional": "r2SCAN", "temperature": 300, "grain": 100}}, "method": {"name": "the phonons' Boltzmann equation, for the crystal as relaxed in r²SCAN+rVV10", "program": "dft"}, "notes": ["The remaining notes are on the crystal's structure and ground state.", "r²SCAN leaves the 4f electron of trivalent Ce at the Fermi level, which can make an insulator a metal. A partly filled 4f shell has several states in r²SCAN, and a calculation can end in one that is up to 0.1 eV per atom above the lowest.", "Beside the open 4f shell of trivalent Ce, Eu or Yb, the gap in r²SCAN+rVV10 usually opens at the 4f levels, and was 4 to 8 times too narrow in our tests on five oxides.", "r²SCAN+rVV10 can choose the wrong magnetic order, or give one to a crystal that really has none."], "caution": "The crystal's structure or ground state is in some doubt; see the notes after the results.", "structure": {"cell": {"a": 4.258, "c": 24.072}, "sites": [["Cs", "3a", 0, 0, 0], ["Ce", "3b", 0, 0, 0.5], ["S", "6c", 0, 0, 0.2292]], "relaxed_in": "r²SCAN+rVV10", "starting_structure": "a calculated one from the Materials Project"}, "ground_state": {"method": "r²SCAN+rVV10", "program": "dft", "energy_above_hull_meV_per_atom": 0, "magnetic_order": "ferromagnetic", "kind_of_order_is_decided_in_this_method": false}, "notes_on_the_results": {"notes": ["The conductivity isn't settled, since in 2 of the first 2 pairs of displaced supercells the electrons settled with other magnetic moments than the crystal's at rest.", "The remaining notes are on the crystal's structure and ground state.", "The magnetic order is undecided, since the lowest states are too close to rank with confidence.", "The gap depends on the order: in r²SCAN+rVV10 and on the same k-points, another state, with opposed spins and no net moment, has a gap that is 0.05 eV wider."]}, "run_times": {"this_calculation": ["Drawing of randomly displaced supercells: 1 s on 4 vCPUs (AMD EPYC).", "r²SCAN+rVV10 single point, with its SCF unconverged (32 atoms, 2×2×2 k-mesh, spin-polarised): 7.8 min on 16 vCPUs (AMD EPYC).", "r²SCAN+rVV10 single point, 4 runs (32 atoms, 2×2×2 k-mesh, spin-polarised): 19 to 26 min each on 16 vCPUs (AMD EPYC), summing to 89 min.", "Together these used 26 vCPU-hours."]}}